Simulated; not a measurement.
{"formula": "Cs2NaSnSb2", "space_group": "Ibam", "property": "relaxed structure and formation energy", "method": {"name": "r²SCAN+rVV10", "program": "dft"}, "notes": ["A learned potential took the relaxation's first steps, and DFT finished it. No distortion of lower symmetry was looked for, except any that an order of spins or orbitals brings, so the crystal may be unstable against one.", "The values with spin–orbit coupling rest on a further run, with no atom moved. All the others leave it out.", "The hull is built from a list of measured and predicted phases of these elements, in the same method. Most of those were relaxed by a learned potential and then loosely by DFT, which in a few left the potential's cell as it was.", "The states at the Fermi level are averaged over about 0.1 eV.", "Our list of phases has no other structure of this formula, so none was compared."], "values": {"formation_energy_eV_per_atom": -0.544, "energy_above_hull_meV_per_atom": 0, "cohesive_energy_eV_per_atom": 2.5, "band_gap_eV": 0.0, "states_at_fermi_level_per_eV_per_atom": 0.23, "unenhanced_sommerfeld_coefficient_mJ_per_K2_per_mol_of_atoms": 0.55, "density_g_per_cm3": 4.56, "volume_Å3_per_atom": 39.47, "magnetic_order": "none", "formation_energy_with_spin_orbit_eV_per_atom": -0.546, "band_gap_with_spin_orbit_eV": 0.0, "states_at_fermi_level_with_spin_orbit_per_eV_per_atom": 0.23, "dimensions_of_bonding": 3, "is_polar": false, "nearest_neighbours_Å": {"Sn–Sb": 3.0, "Na–Sb": 3.19, "Cs–Na": 3.9}, "neighbours": {"Cs": "2 Na at 3.90 Å, 5 Sb at 3.90 to 4.00 Å, 2 Sn at 4.00 Å and 4 Cs (2 at 4.57 and 2 at 4.58 Å) [1 more Sb at 4.58 Å]", "Na": "4 Sb at 3.19 Å, 2 Sn at 3.72 Å, 2 Na at 3.72 Å and 4 Cs at 3.90 Å", "Sn": "4 Sb at 3.00 Å, 2 Na at 3.72 Å, 2 Sn at 3.72 Å and 4 Cs at 4.00 Å", "Sb": "2 Sn at 3.00 Å, 2 Na at 3.19 Å and 5 Cs at 3.90 to 4.00 Å [1 more Cs at 4.58 Å]"}, "lowest_mixture_of_other_formulas": [{"formula": "Cs2SnSb", "space_group": "Pmc2_1", "share_of_atoms": 0.333, "formation_energy_eV_per_atom": -0.573, "structure_is_by_analogy": true}, {"formula": "Cs2SnSb2", "space_group": "Ibam", "share_of_atoms": 0.312, "formation_energy_eV_per_atom": -0.522, "structure_is_by_analogy": true}, {"formula": "Na8SnSb4", "space_group": "Fd-3m", "share_of_atoms": 0.271, "formation_energy_eV_per_atom": -0.508, "structure_is_from": "the Materials Project"}, {"formula": "CsSb", "space_group": "P2_12_12_1", "share_of_atoms": 0.083, "formation_energy_eV_per_atom": -0.621, "structure_is_from": "the Materials Project"}], "energy_above_that_mixture_meV_per_atom": -1}, "structure": {"cell": {"a": 7.444, "b": 17.083, "c": 7.449}, "sites": [["Cs", "8j", 0.2353, 0.1723, 0], ["Na", "4a", 0, 0, 0.25], ["Sn", "4b", 0.5, 0, 0.25], ["Sb", "8j", 0.2281, 0.405, 0]], "relaxed_in": "r²SCAN+rVV10", "before_relaxation": {"source": "a calculated one from the Open Quantum Materials Database", "space_group": "Ibam", "cell": {"a": 7.558, "b": 17.428, "c": 7.521}, "sites": [["Cs", "8j", 0.2375, 0.1707, 0], ["Na", "4a", 0, 0, 0.25], ["Sn", "4b", 0.5, 0, 0.25], ["Sb", "8j", 0.2272, 0.4054, 0]]}}, "notes_on_the_results": {"notes": ["The formation energy is relative to bcc Cs, bcc Na, grey Sn and rhombohedral Sb.", "The relaxed crystal is itself among the listed phases, one from OQMD.", "No moments survive from a start with parallel spins.", "It has no gap, as the valence and conduction bands overlap, by at least 0.63 eV.", "With spin–orbit coupling it has no gap, as the valence and conduction bands overlap by at least 0.62 eV. Without it there is none, as they overlap by at least 0.63 eV. The two overlaps come from different k-points, so a change in them needn't all be the coupling's."], "on_the_method": {"known_error": "On compounds with a large volume per atom in our tests, it missed measured formation enthalpies by 0.06 eV per atom and volumes by 1.7% on average. Its competing phases and elements may have used any of our builds. Put on one zero, their energies agreed within 0.13 meV per atom in nine of ten, but about one magnetic run in fifty ended in another state."}}, "run_times": {"relaxation_and_ground_state": ["The learned potential PET-MAD, first guess at the structure, which DFT may not use (12 atoms): 7 s on 4 vCPUs (AMD EPYC).", "r²SCAN+rVV10 single point, 2 runs (12 atoms): 14 s (64 k-points, light settings) and 22 s (3×3×3 k-mesh, spin-polarised) on 4 vCPUs (Intel Xeon).", "r²SCAN+rVV10 single point (12 atoms, 64 k-points, spin-polarised, light settings): 8 s on 16 vCPUs (Intel Xeon).", "r²SCAN+rVV10 relaxation, 2 runs (12 atoms): 12 s (200 k-points, 2 steps) and 19 s (75 k-points, 6 steps) on 16 vCPUs (Intel Xeon).", "r²SCAN+rVV10 single point with band energies, 2 runs (12 atoms, 120 k-points): 11 s (bands at 32 k-points) and 16 s (bands at 108 k-points) on 16 vCPUs (Intel Xeon).", "r²SCAN+rVV10 single point with density of states (12 atoms, 48 k-points, 384-point k-mesh for the density of states): 15 s on 16 vCPUs (Intel Xeon).", "r²SCAN+rVV10+SOC single point with density of states (12 atoms, 48 k-points, 384-point k-mesh for the density of states): 41 s on 16 vCPUs (Intel Xeon).", "r²SCAN+rVV10+SOC single point with band energies (12 atoms, 48 k-points, bands at 12 k-points): 24 s on 16 vCPUs (Intel Xeon).", "Together these used 42 vCPU-minutes."]}}